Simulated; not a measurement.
{"formula": "Pt2MnIn", "space_group": "I4/mmm", "property": "orbital make-up of the electronic states", "method": {"name": "r²SCAN, with Löwdin's projections of the states", "program": "our DFT code", "known_error": "In our tests on 61 crystals, our DFT code and VASP agreed within 0.05 eV on a centre and 1 point on a share nine times in ten, but another choice of orbitals often changes a share by 10 to 60% of itself, and typically moves a centre by 0.1 eV, or by 0.3 for an early metal's d and 0.7 for a metal's p."}, "notes": ["Our DFT code projects the states on free atoms' orbitals, made orthogonal by Löwdin's method, and our own script averages over energy, so counts and shares are approximate.", "A shell's centre is the mean energy of the middle 80% of its filled states, over all its element's atoms, and its marks are the means around their 10% and 90% points. Its count includes its share of the bonds, so a formally empty shell has one too.", "Energies are from the Fermi level, and states are counted down to −12 eV, or −17 for In 5s and In 5p. A shell may have gaps between its marks, so its centre is a mean and needn't be a level. Weight in a distant band can pull a mark far out, and the centre too.", "Densities of states are of both spins, and are converged to about 5%, except beside narrow peaks and in dips. Those at the Fermi level are averaged over about 0.1 eV, so beside a steep edge they take in its tail.", "The rest of the states lies in shells that aren't named, such as most elements' outer s, or in no orbital, as between the atoms. Most metals' empty p shells aren't projected on, so their neighbours' counts and shares take in part of that weight.", "These states are calculated without spin–orbit coupling, which would split In 5p and Pt 5d.", "The remaining notes are on the crystal's structure and ground state.", "r²SCAN can give a metal moments that are too large, or that the real one lacks, and can choose the wrong order."], "structure": {"cell": {"a": 4.126, "c": 7.572}, "sites": [["Pt", "4d", 0, 0.5, 0.25], ["Mn", "2a", 0, 0, 0], ["In", "2b", 0, 0, 0.5]], "relaxed_in": "r²SCAN", "starting_structure": "a calculated one from the Alexandria database"}, "values": {"filled_shells": {"Pt 5d": {"electrons_per_atom": 9.1, "centre_eV": -3.71, "lower_mark_eV": -5.6, "upper_mark_eV": -1.9}, "Mn 3d": {"electrons_per_atom": 5.5, "centre_eV": -3.29, "lower_mark_eV": -5.2, "upper_mark_eV": -1.5}, "In 5s": {"electrons_per_atom": 1.2, "centre_eV": -7.02, "lower_mark_eV": -9.4, "upper_mark_eV": -1.9}, "In 5p": {"electrons_per_atom": 2.5, "centre_eV": -4.34, "lower_mark_eV": -7.3, "upper_mark_eV": -0.9}}, "states_at_the_fermi_level_per_eV_per_atom": 0.3, "mean_states_per_eV_per_atom_in_ranges_from_the_fermi_level": {"−1.5 to 0 eV": 0.35, "−0.3 to 0 eV": 0.26, "0 to 0.3 eV": 0.29, "0 to 1.5 eV": 0.44}, "shares_at_the_fermi_level_percent": {"Mn 3d": 28, "Pt 5d": 27, "In 5p": 27, "In 5s": 3, "the rest": 15}, "states_at_the_fermi_level_per_eV_per_atom_of_its_element": {"Pt 5d": 0.16, "Mn 3d": 0.33, "In 5s": 0.036, "In 5p": 0.32}}, "ground_state": {"method": "r²SCAN", "program": "our DFT code", "energy_above_hull_meV_per_atom": 58, "magnetic_order": "ferromagnetic"}, "notes_on_the_results": {"notes": ["Within 1.5 eV of the Fermi level the density of states, per eV and atom and averaged over about 0.1 eV, is highest (0.82) at the lower end of that range. Within 1.5 eV of the Fermi level it is lowest (0.25) at −0.30 eV."]}, "run_times": {"this_property": ["Our DFT code, r²SCAN single point with density of states (4 atoms, 10×10×10 k-mesh, 18×18×18 k-mesh for the density of states, spin-polarised): 19 s on 16 vCPUs (AMD EPYC)."]}}